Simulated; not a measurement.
{"material": "amorphous SiO₂/largely crystalline HfO₂ with an oxide layer of 50% Ca and 50% La, at 3.6×10¹⁴ cations/cm²", "family": "thinner and thicker dipole layers between amorphous silica and largely crystalline hafnia", "design": {"dopant": "Ca", "codopant": "La", "share": 50, "cations": 4}, "added_cations_1e14_per_cm2": {"Ca": 1.81, "La": 1.81}, "method": "Learned potentials made this structure. NEP89 quenched the two films, and PET-MAD relaxed them, and then, with every mass set to 25 u, melted the middle of the stack at 5000 K, held it at 3200 K for 4.5 ps, cooled it to 1400 K in 9 ps and then to 100 K, and relaxed it. r²SCAN at 500 eV (PAW, Γ point, dipole correction) then relaxed it for up to 12 steps, towards 0.12 eV/Å. Atoms tagged 0 stayed where the potentials put them, and those tagged 2 moved as one body. The undoped stacks' and crystalline oxides' values were calculated beforehand in the DFT code, with the same PAW files. A threshold shift is the vacuum step of a blank, which is the same stack with a layer of HfO₂, less this stack's. The blank's layer has as many cations as this one. What HSE06 adds to the blank is taken from a blank with eight. No cell was tested for whether bonds still join the silica to the hafnia.", "check_against_measurements": "At this dose the method failed its check. With La, Al and Y, mean shifts from the blank were 0.165 V off, where predicting no shift gives 0.166, though the three came out in the measured order. From the stack with no layer, which wasn't the check's zero, they were 0.05 V off. The measured values were interpolated or scaled from other doses, and the other elements and quantities are unchecked at this one. No measured shift was compared for Ca. Measured with La alone, in other stacks: −55 mV for each 10¹⁴/cm² (Suarez-Segovia et al., IEEE Electron Device Letters), and −0.35 V from a cap of unknown dose (Sato et al., VLSI Symposium 2008).", "limits": "There is no silicon channel, gate metal or fixed charge, and the layer was put at the interface by hand. The potentials have no explicit long-range electrostatics. PET-MAD's energies favour large dipoles more than r²SCAN's do, so it probably exaggerates differences between layers. The slab's free faces can set its gap. The melt's height is fixed by an assumed volume for each oxide, which the added thickness mostly repeats.", "note": "This is one small glass. Its step scatters from glass to glass by 0.6 to 1.2 V, depending on the layer, so only the mean of many is a prediction. A state's shares are as the DFT code divides it among the atoms, and another division would give other shares.", "zero_of_the_shifts": "The blank only adds HfO₂ to HfO₂, which should shift nothing, yet its vacuum step lies 0.21 ± 0.05 V from that of the stack with no layer, for an unknown cause. So the zero of these shifts is unsure by about that much, and those from the blank were mostly more negative than the measured ones.", "threshold_shift_of_all_cells_V": {"mean": -0.35, "standard_error": 0.078, "cells": 127, "mean_from_the_stack_with_no_layer": -0.136}, "r2SCAN": {"vacuum_step_hafnia_less_silica_eV": -2.514, "slab_gap_eV": 3.422, "highest_filled_state_shares": {"O": 0.93, "Si": 0.04, "Hf": 0.0, "La": 0.0, "Ca": 0.02}, "lowest_empty_state_shares": {"O": 0.39, "Si": 0.0, "Hf": 0.61, "La": 0.0, "Ca": 0.0}, "threshold_shift_V": 1.851, "largest_force_left_eV_per_angstrom": 0.113, "dopants": {"Ca": {"effective_coordination_number": 3.69, "oxygen_bond_angstrom": 2.246, "share_of_its_oxygens_on_Si": 0.78, "share_of_its_oxygens_on_Hf": 0.22}, "La": {"effective_coordination_number": 5.1, "oxygen_bond_angstrom": 2.407, "share_of_its_oxygens_on_Si": 0.5, "share_of_its_oxygens_on_Hf": 0.67}}, "Si_O_Si_bridges": 42, "oxygens_on_one_Si": 12, "O_O_bonds": 0}, "structure_from_the_learned_potentials": {"cell_angstrom": [10.5, 10.5, 28.0], "elements": "O Si Si O Si Si O O O O O O O O Si Si O Si O O Si O Si O O O O O O O O O Si Si Si Si O Si O O O O O O O O O Si Si Si O O Si O Si Si Si O O Si O Si O O O O O O O O Si O O O O Hf O Hf Hf O O Hf O O Hf O O O O O O O O O Hf O O O O Hf Hf O Hf Hf Hf O O Hf O Hf O O Hf Hf Hf O Hf O Hf Hf O Hf O O O O O O O O O O O O Hf O O Hf O O Hf Hf O O O La O O La Ca Ca O O", "tags": "001111010100100111101010100001111000001110011111100001000101111000001001212112212111211222221112121212211222212222211212111111122121111222211212111111111", "positions_angstrom": [[3.792, 8.636, 7.779], [7.759, 6.128, 6.046], [9.779, 1.241, 9.669], [5.917, 8.361, 12.736], [0.042, 8.758, 9.09], [2.416, 9.229, 11.093], [2.529, 9.743, 5.85], [3.913, 4.939, 9.879], [0.84, 8.974, 7.654], [9.668, 7.376, 9.115], [9.82, 1.981, 8.182], [0.315, 0.647, 6.162], [0.427, 1.171, 10.877], [5.934, 2.507, 5.756], [5.158, 8.145, 8.521], [5.834, 9.262, 14.087], [1.39, 1.774, 13.449], [3.203, 1.129, 9.212], [7.338, 9.373, 14.76], [5.305, 6.587, 8.138], [9.974, 5.612, 15.562], [7.894, 6.068, 7.657], [5.81, 4.727, 12.307], [7.062, 10.428, 5.71], [6.503, 3.162, 9.569], [6.581, 5.103, 5.598], [7.075, 1.338, 7.908], [5.059, 8.904, 5.473], [7.426, 7.683, 5.637], [5.356, 8.29, 10.097], [3.428, 8.102, 11.706], [6.251, 0.716, 10.468], [7.841, 3.595, 10.345], [0.003, 4.905, 6.185], [1.467, 10.311, 6.935], [2.9, 5.617, 5.979], [6.392, 8.9, 7.778], [5.436, 4.038, 6.064], [5.961, 4.81, 13.885], [4.74, 3.541, 11.868], [8.728, 2.224, 10.477], [0.161, 3.307, 6.032], [8.515, 2.015, 5.859], [7.272, 4.035, 11.839], [1.823, 10.008, 12.413], [2.233, 4.376, 11.869], [2.96, 2.455, 10.123], [0.687, 0.734, 12.444], [6.1, 1.584, 9.166], [7.073, 1.446, 6.29], [10.377, 5.223, 7.784], [4.625, 1.343, 8.488], [3.629, 8.592, 6.144], [8.695, 4.862, 9.811], [6.535, 8.962, 6.139], [9.963, 1.967, 6.562], [4.356, 5.309, 8.403], [9.794, 1.229, 16.425], [9.2, 5.596, 5.464], [3.356, 3.826, 10.93], [3.187, 10.324, 10.187], [5.019, 7.714, 11.567], [9.63, 10.122, 9.349], [1.372, 5.433, 5.511], [4.016, 4.548, 5.392], [2.956, 5.472, 7.605], [5.168, 4.098, 7.679], [2.117, 0.875, 8.009], [9.942, 4.318, 16.738], [3.246, 7.139, 5.572], [9.157, 5.873, 8.637], [9.892, 0.12, 13.241], [4.274, 7.466, 22.608], [2.264, 3.97, 16.93], [0.776, 10.28, 22.563], [5.834, 0.385, 18.37], [2.501, 9.342, 16.768], [0.776, 3.66, 21.073], [4.276, 8.912, 21.086], [2.902, 6.9, 17.558], [6.028, 5.075, 20.591], [2.334, 5.217, 18.476], [8.098, 8.964, 18.974], [6.212, 9.215, 17.26], [4.275, 3.659, 21.075], [7.748, 1.769, 14.243], [4.185, 9.312, 18.833], [6.027, 10.325, 20.601], [0.775, 5.026, 22.548], [7.773, 10.28, 22.562], [7.778, 5.027, 22.548], [2.526, 5.074, 20.592], [7.817, 3.904, 18.943], [8.563, 6.319, 16.032], [2.502, 0.168, 18.494], [7.773, 2.222, 22.604], [7.867, 6.406, 18.625], [7.773, 7.467, 22.606], [9.557, 8.993, 16.837], [6.024, 6.322, 22.178], [7.724, 7.894, 17.28], [4.273, 2.22, 22.606], [0.776, 8.914, 21.088], [0.674, 2.562, 17.271], [4.152, 2.769, 16.877], [2.526, 2.545, 20.791], [9.526, 7.799, 20.796], [7.775, 8.913, 21.087], [9.524, 10.326, 20.606], [6.158, 5.057, 18.426], [6.024, 7.799, 20.795], [2.524, 10.326, 20.604], [9.524, 6.32, 22.178], [9.524, 1.078, 22.187], [2.525, 6.322, 22.178], [0.858, 9.176, 18.902], [9.423, 5.153, 18.574], [0.775, 2.222, 22.602], [9.407, 10.486, 18.422], [6.024, 1.074, 22.185], [5.098, 1.008, 16.577], [1.009, 7.982, 17.219], [5.764, 6.708, 17.287], [2.289, 1.444, 16.838], [0.691, 3.87, 18.964], [4.692, 8.631, 15.092], [4.088, 1.497, 18.785], [9.524, 2.547, 20.792], [4.279, 10.278, 22.56], [5.949, 3.812, 16.867], [4.276, 5.026, 22.548], [5.208, 0.182, 13.636], [0.535, 6.433, 18.463], [0.62, 1.213, 18.743], [4.41, 8.221, 17.037], [9.526, 5.074, 20.59], [6.023, 2.546, 20.792], [7.774, 3.661, 21.073], [2.526, 7.8, 20.796], [4.223, 4.34, 18.806], [8.796, 0.297, 14.854], [2.525, 1.077, 22.186], [7.72, 1.015, 18.331], [0.775, 7.466, 22.607], [0.686, 6.655, 15.696], [7.567, 3.898, 15.063], [9.915, 4.716, 14.255], [5.421, 6.138, 11.631], [3.172, 0.521, 14.68], [6.242, 1.645, 12.365], [1.789, 3.93, 13.871], [1.17, 8.61, 10.264], [3.688, 2.721, 14.957]]}, "structure_after_r2SCAN": {"cell_angstrom": [10.5, 10.5, 28.0], "elements": "O Si Si O Si Si O O O O O O O O Si Si O Si O O Si O Si O O O O O O O O O Si Si Si Si O Si O O O O O O O O O Si Si Si O O Si O Si Si Si O O Si O Si O O O O O O O O Si O O O O Hf O Hf Hf O O Hf O O Hf O O O O O O O O O Hf O O O O Hf Hf O Hf Hf Hf O O Hf O Hf O O Hf Hf Hf O Hf O Hf Hf O Hf O O O O O O O O O O O O Hf O O Hf O O Hf Hf O O O La O O La Ca Ca O O", "tags": "001111010100100111101010100001111000001110011111100001000101111000001001212112212111211222221112121212211222212222211212111111122121111222211212111111111", "positions_angstrom": [[3.792, 8.636, 7.779], [7.759, 6.128, 6.046], [9.657, 1.229, 9.627], [5.699, 8.552, 12.737], [-0.014, 8.783, 9.063], [2.301, 9.332, 11.118], [2.529, 9.743, 5.85], [3.955, 4.983, 9.895], [0.84, 8.974, 7.654], [9.655, 7.375, 9.115], [9.82, 1.981, 8.182], [0.315, 0.647, 6.162], [0.294, 1.147, 10.82], [5.934, 2.507, 5.756], [5.158, 8.145, 8.521], [5.478, 9.548, 13.984], [0.997, 1.963, 13.337], [3.192, 1.154, 9.203], [6.92, 9.54, 14.831], [5.305, 6.587, 8.138], [9.383, 6.064, 15.362], [7.894, 6.068, 7.657], [5.727, 4.767, 12.368], [7.062, 10.428, 5.71], [6.406, 3.097, 9.625], [6.581, 5.103, 5.598], [7.075, 1.338, 7.908], [5.059, 8.904, 5.473], [7.426, 7.683, 5.637], [5.269, 8.258, 10.11], [3.274, 8.165, 11.71], [6.274, 0.593, 10.409], [7.757, 3.632, 10.321], [0.003, 4.905, 6.185], [1.467, 10.311, 6.935], [2.9, 5.617, 5.979], [6.392, 8.9, 7.778], [5.436, 4.038, 6.064], [5.945, 4.696, 13.937], [4.63, 3.601, 11.905], [8.634, 2.246, 10.457], [0.161, 3.307, 6.032], [8.515, 2.015, 5.859], [7.157, 4.15, 11.76], [1.695, 10.151, 12.428], [2.091, 4.446, 11.703], [2.954, 2.492, 10.095], [0.463, 0.777, 12.396], [6.092, 1.518, 9.157], [7.073, 1.446, 6.29], [10.377, 5.223, 7.784], [4.625, 1.343, 8.488], [3.629, 8.592, 6.144], [8.661, 4.853, 9.785], [6.535, 8.962, 6.139], [9.963, 1.967, 6.562], [4.356, 5.309, 8.403], [9.277, 1.758, 16.224], [9.2, 5.596, 5.464], [3.304, 3.877, 10.896], [3.136, 10.385, 10.226], [4.864, 7.776, 11.592], [9.519, 10.116, 9.272], [1.372, 5.433, 5.511], [4.016, 4.548, 5.392], [2.956, 5.472, 7.605], [5.168, 4.098, 7.679], [2.117, 0.875, 8.009], [9.387, 4.771, 16.546], [3.246, 7.139, 5.572], [9.157, 5.873, 8.637], [9.685, 0.114, 13.186], [3.65, 8.099, 22.344], [1.681, 4.542, 16.711], [0.153, 10.914, 22.299], [5.266, 0.996, 18.132], [1.94, 9.896, 16.489], [0.152, 4.294, 20.809], [3.653, 9.545, 20.822], [2.29, 7.464, 17.316], [5.404, 5.709, 20.327], [1.706, 5.799, 18.244], [7.508, 9.625, 18.69], [5.554, 9.807, 17.097], [3.652, 4.293, 20.811], [7.465, 1.802, 14.121], [3.548, 9.883, 18.617], [5.404, 10.959, 20.337], [0.152, 5.659, 22.284], [7.15, 10.913, 22.298], [7.154, 5.66, 22.284], [1.902, 5.708, 20.328], [7.224, 4.53, 18.652], [8.102, 6.764, 16.16], [1.913, 0.728, 18.238], [7.15, 2.855, 22.34], [7.195, 7.072, 18.503], [7.15, 8.1, 22.342], [9.011, 9.601, 16.558], [5.401, 6.955, 21.914], [7.083, 8.493, 17.043], [3.65, 2.853, 22.342], [0.152, 9.547, 20.824], [0.145, 3.119, 17.078], [3.545, 3.387, 16.669], [1.903, 3.179, 20.526], [8.902, 8.432, 20.532], [7.152, 9.546, 20.822], [8.901, 10.959, 20.342], [5.544, 5.681, 18.189], [5.401, 8.432, 20.531], [1.901, 10.96, 20.339], [8.901, 6.954, 21.914], [8.9, 1.712, 21.923], [1.902, 6.955, 21.914], [0.248, 9.771, 18.614], [8.77, 5.839, 18.271], [0.152, 2.856, 22.338], [8.842, 11.112, 18.176], [5.401, 1.708, 21.92], [4.603, 1.658, 16.316], [0.445, 8.523, 16.944], [5.176, 7.298, 17.029], [1.741, 1.993, 16.616], [0.082, 4.487, 18.727], [4.198, 9.075, 14.9], [3.513, 2.071, 18.533], [8.901, 3.18, 20.528], [3.656, 10.911, 22.296], [5.34, 4.364, 16.72], [3.653, 5.659, 22.284], [4.998, 0.49, 13.463], [-0.06, 7.039, 18.233], [0.057, 1.812, 18.567], [3.795, 8.774, 16.825], [8.903, 5.708, 20.326], [5.4, 3.18, 20.527], [7.151, 4.294, 20.809], [1.902, 8.434, 20.532], [3.603, 4.949, 18.582], [8.552, 0.378, 14.763], [1.902, 1.71, 21.921], [7.149, 1.67, 17.998], [0.152, 8.1, 22.343], [0.051, 7.18, 15.465], [7.242, 3.693, 15.383], [9.309, 5.124, 14.099], [5.26, 6.219, 11.831], [2.95, 1.044, 14.469], [6.232, 1.773, 12.167], [1.234, 4.215, 13.584], [1.06, 8.714, 10.292], [3.109, 3.317, 14.763]]}, "run_times": ["melt and quench of 2 cells with the learned potential PET-MAD, 64 runs (153 atoms): 2,078 to 5,791 s each on 4 vCPUs (AMD EPYC, Intel Xeon).", "r²SCAN relaxation, 127 runs (153 atoms): 92 to 796 s each on 16 vCPUs (AMD EPYC, Intel Xeon).", "HSE06 single point, 4 runs (153 atoms): 467 to 1,190 s each on 16 vCPUs (AMD EPYC, Intel Xeon)."]}